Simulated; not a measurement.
{"formula": "Rb2U3O8(IO3)4", "space_group": "P-1", "property": "relaxed structure and formation energy", "method": {"name": "r²SCAN", "program": "dft", "known_error": "On compounds of Pa to Cm in our tests, with or without rVV10, it missed over 50 measured formation enthalpies by 0.07 to 0.08 eV per atom and 147 volumes by 2.2% on average."}, "notes": ["The values with spin–orbit coupling rest on a further run, with no atom moved. All the others leave it out. With Pa to Cm we haven't tested the coupling's effect on the formation energy against measurement, and it can differ much between functionals and between programs.", "The hull is built from a list of measured and predicted phases of these elements, in the same method. Most of those were relaxed by a learned potential and then loosely by DFT, which in a few left the potential's cell as it was.", "In our tests the cohesive energies of Th to Cm missed by up to 1 eV per atom.", "A label such as U1 counts that element's sites, in the structure's order.", "The formation energy is relative to bcc Rb, α-U, solid I₂ and O₂ molecules.", "Our list of phases has no other structure of this formula, so none was compared.", "Uranium has no stable isotope, so this crystal is radioactive.", "Where empty 5f levels set the gap, that in r²SCAN can be far narrower than a hybrid functional's, and we haven't tested it against measurement.", "With spin–orbit coupling a gap in r²SCAN is usually too narrow, so it needn't be nearer the real one than the gap without."], "values": {"formation_energy_eV_per_atom": -1.783, "energy_above_hull_meV_per_atom": 0, "cohesive_energy_eV_per_atom": 4.53, "band_gap_eV": 2.36, "gap_is_direct": true, "least_direct_gap_eV": 2.36, "density_g_per_cm3": 5.67, "volume_Å3_per_atom": 17.31, "magnetic_order": "none", "formation_energy_with_spin_orbit_eV_per_atom": -1.786, "band_gap_with_spin_orbit_eV": 1.92, "least_direct_gap_with_spin_orbit_eV": 2.0, "dimensions_of_bonding": 3, "is_polar": false, "nearest_neighbours_Å": {"I–O": 1.79, "U–O": 1.8, "Rb–O": 2.83}, "neighbours": {"Rb": "7 O at 2.83 to 3.14 Å [1 more O at 3.33 Å]", "U1": "6 O (2 at 1.80, 2 at 2.23 and 2 at 2.49 Å, the nearest two 180° apart) [2 more O at 3.05 Å]", "U2": "7 O (2 at 1.80 to 1.81 and 5 at 2.27 to 2.42 Å, the nearest two 178° apart) [distorted UO₇ pentagonal bipyramid]", "I1": "4 O (3 at 1.79 to 1.87 and 1 at 2.37 Å) [IO₃ trigonal pyramid]", "I2": "3 O (1 at 1.80 and 2 at 1.83 Å) [IO₃ trigonal pyramid]", "O1 and O8": "1 U at 1.80 Å and 1 Rb at 2.88 to 2.91 Å", "O2": "2 I at 1.83 and 2.37 Å (139° apart) and 1 Rb at 3.14 Å", "O3 and O9": "1 I at 1.82 to 1.83 Å and 1 U at 2.37 to 2.42 Å", "O4 and O7": "1 I at 1.79 to 1.80 Å and 1 Rb at 2.83 to 2.84 Å", "O5": "1 I at 1.87 Å and 2 U at 2.41 and 2.49 Å", "O6": "3 U (1 at 2.23, 1 at 2.27 and 1 at 2.29 Å)", "O10": "1 U at 1.81 Å and 2 Rb at 2.89 and 2.91 Å"}, "shortest_distances_of_other_pairs_Å": {"U–U": 3.7}, "lowest_mixture_of_other_formulas": [{"formula": "UO2(IO3)2", "space_group": "P2_1/c", "share_of_atoms": 0.379, "formation_energy_eV_per_atom": -1.374, "structure_is_from": "the Materials Project"}, {"formula": "RbIO3", "space_group": "R3m", "share_of_atoms": 0.345, "formation_energy_eV_per_atom": -1.006, "structure_is_from": "the Materials Project"}, {"formula": "UO3", "space_group": "I4/mmm", "share_of_atoms": 0.276, "formation_energy_eV_per_atom": -3.24, "structure_is_from": "our own calculations"}], "energy_above_that_mixture_meV_per_atom": -21}, "measured": ["Measured at an unlisted temperature: a = 7.083 Å, b = 7.894 Å, c = 9.092 Å, α = 91.74°, β = 105.11° and γ = 92.21° (Bean and Albrecht-Schmitt, Journal of Solid State Chemistry 161, 416, 2001; COD 1525616). The relaxed volume is 2.5% larger. In the measured cell, the relaxed fractional coordinates put every atom within 0.08 Å of its measured place.", "Measured: volume 16.90 Å³/atom (diffraction)."], "structure": {"cell": {"a": 7.079, "b": 8.012, "c": 9.163, "alpha": 91.17, "beta": 104.8, "gamma": 91.85}, "sites": [["Rb", "2i", 0.2449, 0.593, 0.8482], ["U", "1a", 0, 0, 0], ["U", "2i", 0.4508, 0.0798, 0.8063], ["I", "2i", 0.1227, 0.8014, 0.3784], ["I", "2i", 0.2981, 0.3496, 0.4397], ["O", "2i", 0.0491, 0.2131, 0.0686], ["O", "2i", 0.0493, 0.2847, 0.4438], ["O", "2i", 0.1092, 0.1092, 0.7146], ["O", "2i", 0.099, 0.6009, 0.2854], ["O", "2i", 0.2278, 0.9147, 0.2391], ["O", "2i", 0.3089, 0.9845, 0.9858], ["O", "2i", 0.3506, 0.5228, 0.5746], ["O", "2i", 0.426, 0.87, 0.7267], ["O", "2i", 0.4309, 0.1882, 0.5581], ["O", "2i", 0.4724, 0.2932, 0.8782]], "relaxed_in": "r²SCAN", "before_relaxation": {"source": "a measured one from the Crystallography Open Database", "space_group": "P-1", "cell": {"a": 7.083, "b": 7.894, "c": 9.092, "alpha": 91.74, "beta": 105.11, "gamma": 92.21}, "sites": [["Rb", "2i", 0.2399, 0.5863, 0.8491], ["U", "1a", 0, 0, 0], ["U", "2i", 0.4496, 0.0774, 0.8063], ["I", "2i", 0.1257, 0.8076, 0.3781], ["I", "2i", 0.297, 0.3436, 0.4388], ["O", "2i", 0.0491, 0.2175, 0.0651], ["O", "2i", 0.0495, 0.2776, 0.4395], ["O", "2i", 0.1059, 0.1086, 0.7165], ["O", "2i", 0.1068, 0.6032, 0.2846], ["O", "2i", 0.2308, 0.9245, 0.2414], ["O", "2i", 0.3082, 0.9839, 0.9854], ["O", "2i", 0.3515, 0.5178, 0.5768], ["O", "2i", 0.4196, 0.8647, 0.7263], ["O", "2i", 0.4276, 0.1786, 0.5565], ["O", "2i", 0.4761, 0.2944, 0.8773]]}}, "notes_on_the_results": {"notes": ["DFT reaches this structure both by itself and after a learned potential has taken the relaxation's first steps. No distortion of lower symmetry was looked for, except any that an order of spins or orbitals brings, so the crystal may be unstable against one.", "Through its 6 O, U1 shares edges with 2 U, and corners with 2 U (U–O–U 129°) and 2 I. Through its 7 O, U2 shares edges with 2 U, and corners with 1 U and 3 I. Through its 4 O, I1 shares corners with 3 U and 1 I (I–O–I 139°). Through its 3 O, I2 shares corners with 1 U and 1 I (I–O–I 139°). That count leaves out Rb.", "No moments survive from a start with parallel spins.", "The band gap is direct, at a point near k = (0, 0.08, 0.15). The valence bands are as high at the zone-boundary point k = (0, 0, 0.5), to within 0.01 eV. The conduction bands are as low at Γ, to within 0.01 eV. Here k is in the reciprocal axes of the conventional cell."]}, "run_times": {"relaxation_and_ground_state": ["The learned potential PET-OMat, first guess at the structure, which DFT may not use (29 atoms): 12 s on 4 vCPUs (AMD EPYC).", "r²SCAN single point, 3 runs (29 atoms): from 41 s (24 k-points, spin-polarised) to 57 s (90 k-points) on 16 vCPUs (AMD EPYC), summing to 2.4 min.", "r²SCAN single point (29 atoms, 18 k-points): 59 s on 4 vCPUs (AMD EPYC).", "r²SCAN relaxation, 2 runs (29 atoms): 2.1 min (18 k-points, 7 steps) and 2.7 min (24 k-points, 13 steps) on 16 vCPUs (AMD EPYC).", "r²SCAN single point with band energies, 2 runs (29 atoms, 24 k-points): 42 s (bands at 53 k-points) and 51 s (bands at 107 k-points) on 16 vCPUs (AMD EPYC).", "r²SCAN+SOC single point with band energies, 2 runs (29 atoms, 18 k-points): 4.3 min (bands at 15 k-points) and 88 min (with a search for the band edges over many further k-points) on 16 vCPUs (AMD EPYC).", "Together these used 27 vCPU-hours."]}}